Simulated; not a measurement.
{"material": "amorphous Ti₆₅Hf₂₅Y₁₀ oxide", "nominal_atomic_percent": {"Hf": 8.47, "O": 66.1, "Ti": 22.03, "Y": 3.39}, "how_its_cells_were_made": "The learned potential PET-MAD-S 1.6 cooled 6 melts of about 100 atoms (starting temperature 3700 to 4100 K) at 82 to 91 K/ps, with its pressure corrected to DFT's, to 45% of their starting temperature, and then to 300 K in a few ps. VASP, in r²SCAN+rVV10 without spin, then relaxed each glass's atoms and volume at 0 K. Springs kept the hot anions from pairing. So fast a quench leaves more disorder than a real glass has, and the composition may really crystallise or unmix.", "cells": 6, "density": {"method": "The volume that VASP's r²SCAN+rVV10 gave after the learned potential's quench.", "known_error": "It was 4% from the measured density (root mean square) in 45 oxide glasses and dense films.", "g_per_cm3": 5.55}, "thermal_conductivity": {"method": "Calculated by the harmonic theory of Allen and Feldman, in r²SCAN+rVV10 without spin, by our plane-wave PAW DFT code. That relaxed each cell's atoms again at its volume, to 0.003 eV/Å, and found its force constants by perturbation theory, at 500 eV and Γ. They were interpolated to 4×4×4 wavevectors, with the long-ranged forces of the Born charges. A mode's diffusivity sums its couplings to the others by the heat flux, and we gave that sum's delta function a Gaussian's standard deviation of 1.2 meV, which is four spacings of the lower half of the modes. The modes have Bose–Einstein statistics, and the structure is frozen at every temperature. Anharmonicity, the long free paths of sound waves, any electrons' heat and a film's interfaces are left out.", "known_error": "It usually reads low, and it failed its check on films. For about 55 bulk oxide glasses at room temperature, it gave a median 0.8 of the measured value, and 0.65 to 1.1 for eight in ten. About a quarter of those were measured as diffusivities, which we multiplied by our own heat capacities. For 19 oxide and nitride films the median was 0.8 too, but that range was 0.5 to 1.6, and it predicted the changes between one laboratory's films no better than assuming none. In–Zn and In–Ga–Zn oxides read 0.45 to 0.75, and no oxide of Hf or Zr could be checked. Other temperatures are nearly unchecked, and the cold values can be much lower still, as Si₃N₄'s was at 100 K.", "numerical_tests": "In tests on three to fourteen oxide cells each, other k-points, a higher cutoff or HSE06 moved the value at 300 K by under 2%. Twice the atoms moved Al₂O₃'s by 2%, and SiO₂'s by −1 ± 8%. VASP's force constants, with our own sum, agreed within 3% in two cells.", "cautions": ["Some of these results are doubtful; see the notes after them."], "at_300_k_w_per_m_k": 0.984, "its_standard_error_over_the_cells": 0.02, "by_cell_at_300_k_w_per_m_k": {"1": 0.972, "2": 0.922, "3": 1.04, "4": 1.05, "5": 0.965, "6": 0.955}, "thermal_diffusivity_at_300_k_mm2_per_s": 0.378, "by_temperature_w_per_m_k": {"100 K": 0.44, "150 K": 0.642, "200 K": 0.794, "250 K": 0.904, "300 K": 0.984, "400 K": 1.09, "500 K": 1.14, "600 K": 1.18}, "notes_on_the_results": {"cautions": ["In cells 3 and 4, some interpolated modes away from Γ are imaginary, and are left out."]}}, "minimum_thermal_conductivity": {"method": "Cahill and Pohl's formula, for comparison, with the speeds of sound from Voigt's averages of VASP's r²SCAN+rVV10 elastic constants. For those a learned potential proposed how the ions follow a strain.", "known_error": "For about 75 oxides and nitrides, the value at 300 K was a median 1.0 times the measured one, and 0.7 to 1.6 for eight in ten. Such cells' Young's moduli average about a fifth under the measured ones, so the speeds are probably a tenth low.", "longitudinal_and_transverse_speeds_km_per_s": [5.6, 2.95], "at_300_k_w_per_m_k": 1.1, "at_high_temperature_w_per_m_k": 1.2}, "thermodynamics": {"method": "Our harmonic sums over the same r²SCAN+rVV10 modes of our DFT code, at constant volume.", "known_error": "They weren't checked against measurements. They leave out anharmonicity, expansion, the glass transition and the configurational entropy.", "heat_capacity_j_per_g_k": {"100 K": 0.177, "150 K": 0.28, "200 K": 0.362, "250 K": 0.423, "300 K": 0.468, "400 K": 0.527, "500 K": 0.56, "600 K": 0.581}, "vibrational_entropy_at_300_k_j_per_k_and_mole_of_atoms": 18.2, "zero_point_energy_mev_per_atom": 72.1}, "vibrations": {"method": "Our sums over the same harmonic r²SCAN+rVV10 modes and Allen–Feldman diffusivities of our DFT code, with the cells pooled. A participation ratio is 1 where all atoms share a mode's energy equally.", "known_error": "They weren't checked against measurements. In four cells of various glasses, VASP's wavenumbers agreed within about 5 cm⁻¹ (root mean square). So small a cell describes the lowest band poorly, and overstates a localised mode's participation ratio.", "columns": ["per cent of the modes", "their mean diffusivity in mm²/s", "per cent of the conductivity at 300 K", "their mean participation ratio at Γ", "per cent of the infrared intensity at Γ, by the Born charges of every cell"], "by_wavenumber_per_cm": {"0 to 50": [1.2, 1.115, 4.6, 0.12, 0.1], "50 to 100": [5.5, 0.548, 10.7, 0.21, 0.8], "100 to 150": [8.1, 0.43, 12.1, 0.28, 1.8], "150 to 200": [8.3, 0.397, 11.1, 0.4, 3.6], "200 to 250": [8.6, 0.383, 10.6, 0.45, 5.8], "250 to 300": [8.7, 0.368, 9.9, 0.46, 8.2], "300 to 350": [8.2, 0.361, 8.7, 0.45, 10.9], "350 to 400": [7.7, 0.341, 7.2, 0.42, 9.5], "400 to 450": [7.4, 0.316, 6.0, 0.42, 10.1], "450 to 500": [7.0, 0.29, 4.8, 0.37, 10.1], "500 to 550": [5.9, 0.288, 3.7, 0.34, 10.4], "550 to 600": [5.3, 0.28, 2.9, 0.32, 7.0], "600 to 650": [4.8, 0.294, 2.5, 0.31, 9.4], "650 to 700": [3.0, 0.306, 1.5, 0.29, 3.7], "700 to 750": [2.8, 0.344, 1.4, 0.29, 2.6], "750 to 800": [3.0, 0.31, 1.2, 0.27, 2.5], "800 to 850": [2.5, 0.27, 0.8, 0.2, 1.7], "850 to 900": [1.5, 0.228, 0.3, 0.13, 1.3], "900 to 950": [0.6, 0.16, 0.1, 0.06, 0.6]}}, "dielectric_response": {"method": "Perturbation theory in r²SCAN+rVV10 by our DFT code, on a shifted 2×2×2 mesh, with the ions' part from the harmonic modes at Γ. One soft mode can dominate that part in a cell, so these are medians over every cell.", "known_error": "These weren't themselves checked against measurements. In 356 oxide cells both constants were a median 2% above those of a method in VASP, whose static constant erred by about 25% against measured oxides. That one was 1.6 to 1.8 times too high for five of nine films with much La or Zr, and only 0.4 to 0.6 of the four highest measured constants, those of Nb₂O₅, SrTa₂O₆, LaLuO₃ and a bismuth borate.", "electronic_dielectric_constant": 5.01, "static_dielectric_constant": 25.4, "mean_born_charges_e": {"Hf": 5.34, "O": -2.56, "Ti": 4.99, "Y": 4.19}}, "run_times": ["r²SCAN+rVV10 relaxation, perturbation theory with a field and Allen–Feldman sums in our DFT code, 6 runs (98 to 103 atoms): 546 to 624 s each on 16 vCPUs (AMD EPYC)."]}